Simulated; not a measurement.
{"step": "OH* → H* + O*", "covered_by": "O*, 13 in the cell, or 13.4 a nm²", "face": "CsCl-type RuSi(110)", "about": "Part of a network of reactions for the thermal atomic layer deposition of RuSi on itself. The slab was cut from the crystal at rev-vdW-DF2's lattice (a = 2.931 Å), and is 6.3 Å thick, with its lowest 50% of atoms held and Ru and Si outermost. In rev-vdW-DF2 it had the lowest surface energy of 8 endings of 5 low-index faces that aren't polar, each in its smallest cell, at chemical potentials midway between those of the film's equilibria with its two neighbouring solids. In rev-vdW-DF2's tests of this slab with Cl, CO and an adatom, a finer k-mesh than the energies' moved an energy of adsorption by up to 0.03 eV (1.5%), a wider cell (where the site was the same) by 0.02 eV (1.1%), and more held layers by 0.04 eV (2.2%), where the percentages are of those energies' mean size. The film is taken to be this form of the crystal, though it may grow in another, or be amorphous.", "method": "Plane-wave PAW DFT in our DFT code. rev-vdW-DF2 made the structures and vibrations, from starts that learned potentials proposed, and r²SCAN+rVV10, optB88-vdW and RPBE are single points on those structures. optB88-vdW is close kin to rev-vdW-DF2, so their agreement shows little. RPBE has no dispersion, so it binds large fragments too weakly, to the slab and to each other. A star marks what is adsorbed. Energies are electronic, with no zero-point energy unless they say so. PET-MAD ran with D3 dispersion. The slab is Ru32Si32, with its lowest 32 atoms held, in a cell of 0.97 nm² by 22.5 Å, with a dipole correction. Its k-mesh is 2×2 shifted for structures and 3×3 for energies, which are extrapolated from a Gaussian smearing of 0.2 eV. Each energy had a search for lower electronic states. rev-vdW-DF2's also tested for a magnet, and the other methods have spin only where it found one. In a bond or a structure the slab's atoms are marked (s) and the layer's (l), and z is from the slab's highest atom under the layer alone. Atoms count as bonded within 1.22 times the sum of their covalent radii plus 0.1 Å, and hollows of different stacking aren't told apart. Wavenumbers are with the slab held still, so by the reduced mass the stretch of a bond to one of its atoms is too low, by up to about half where that atom is much the lighter. The layer is held still too, so the stretch of a heavy atom's bond to one of its light atoms can be several times too low. The layer's copies are spectators, and whatever the equation names is added to them. Every structure has that same count, which stay whole on the slab but are arranged anew, and its energy is taken against the layer alone, as its own search arranged it, which needn't be the lowest way. What is added can squeeze the spectators into the rest of a small cell, which can cost more than on a wide face at this coverage. Only a metal atom that is added, bare or in a complex, may bond to spectators, and not if one of its ligands is their like. Any other bond to one counts as another species, and so as another step. Whether such a layer would form, or last at a process's temperature, isn't tested here. Each reactant and product is at its lowest found, in a cell of its own with the whole layer.", "the_layer_alone_in_rev-vdW-DF2": {"copies_by_their_bonds": {"O to 2 Ru and 1 Si": 5, "O to 2 Si": 5, "O to 1 Ru and 2 Si": 2, "O to 1 Ru and 1 Si": 1}, "copies_under_a_slab_atom": 1, "it_rebuilds_the_face": "It moves atoms of the slab by up to about 1.5 Å."}, "search": "The learned potential PET-MAD began 18 scans and 40 guesses with the bonds half made, tried tops in 64 further arrangements of the spectators, and refined the lowest. DFT tried 1 of its lowest paths, and a lower one may exist. Moves between sites, of the spectators too, are taken to be faster than the step.", "known_errors": ["Against 15 barriers of small molecules on Ru, Rh, Ir and NiAl, derived from measurements (three are those of functionals that match molecular beams, one of them RPBE), the mean absolute error was 0.41 eV (46% of the mean size) in rev-vdW-DF2, 0.50 (55%) in r²SCAN+rVV10, 0.35 (39%) in optB88-vdW and 0.16 (18%) in RPBE. On average rev-vdW-DF2 put the 7 from the gas 0.56 eV (77%) too low, the 5 splittings on the surface 0.29 eV (31%) too low and the 3 recombinations 0.28 eV (22%) too high. In rev-vdW-DF2, 29 differences between them of over 0.2 eV (0.87 on average) were 58% off, and 86% had the right sign. So rev-vdW-DF2 missed our pass mark (0.2 eV and 25%, with differences under 50% off and 85% right in sign). RPBE met it. Trends between faces are barely tested. No measured case had a halogen, a precursor or a large ligand, or was on Mo or a silicide.", "That check is of clean faces. Among spectators only two values were checked, water's binding among O on Ru and CO's barrier to burning among O on Rh (with 0.44 of a layer, against the measured 0.5), and the mean absolute error was 0.18 eV (20% of the mean size) in rev-vdW-DF2, 0.33 (37%) in r²SCAN+rVV10, 0.18 (21%) in optB88-vdW and 0.27 (30%) in RPBE. These are too few for a pass.", "A lower arrangement may exist. A fragment that is no step's reactant has seldom had such a start.", "Of 161 random states and tops on covered faces, a search twice as long from another seed found one lower by over 0.1 eV for 29 (18%), by 1.12 eV at most, and only a higher one for 25. It found one for 1 of the 2 that had none.", "In 14 random cases with no spin in the narrower cells, VASP's r²SCAN+rVV10 gave the saddles' heights over their two ends within 0.008 eV of this program's on average (1.0% of their mean size), and 0.04 eV at worst."], "outcome": "The top is a saddle that was converged on DFT's forces, with a negative curvature along its mode. DFT relaxations from its two sides gave the structures before and after it. Those could stop at 0.05 eV/Å, so either may be a shelf and no true minimum.", "top_above_the_reactants_eV": {"covered": {"r²SCAN+rVV10": 1.86, "RPBE": 1.99}, "clean": {"rev-vdW-DF2": 1.17, "r²SCAN+rVV10": 1.14, "optB88-vdW": 1.34, "RPBE": 1.52}}, "top_above_the_products_eV": {"covered": {"r²SCAN+rVV10": 2.2, "optB88-vdW": 1.85, "RPBE": 1.58}, "clean": {"rev-vdW-DF2": 1.22, "r²SCAN+rVV10": 1.32, "optB88-vdW": 1.26, "RPBE": 1.21}}, "reaction_energy_eV": {"covered": {"rev-vdW-DF2": -0.16, "optB88-vdW": 0.19, "RPBE": 0.42, "signs": "differ"}, "clean": {"rev-vdW-DF2": -0.05, "r²SCAN+rVV10": -0.17, "optB88-vdW": 0.07, "RPBE": 0.31}}, "rise_of_the_top_from_the_clean_face_eV": {"r²SCAN+rVV10": 0.28, "optB88-vdW": 0.24, "RPBE": 0.23, "signs": "agree"}, "rates": {"about": "By transition-state theory, at kT/h over the highest in free energy of the top and the two sides, with no tunnelling, diffusion or count of equivalent paths. Where two fragments meet, a constant is per site, and is to be multiplied by both coverages. The adsorbate's atoms vibrate harmonically on a rigid slab, with imaginary modes and those under 50 cm⁻¹ raised to that, which understates the entropy of what is loosely bound. They leave out the layer's own vibrations and the entropy of its arrangements.", "°C": [200, 300, 400], "forward": {"rev-vdW-DF2_zero_point_change_to_the_top_eV": -0.16, "rev-vdW-DF2_prefactor_over_the_top_at_300_°C_per_s": "2.1e+12", "log10_rate_constant_per_s": {"rev-vdW-DF2": [-6.0, -2.8, -0.6], "r²SCAN+rVV10": [-5.9, -2.7, -0.4], "optB88-vdW": [-7.8, -4.3, -1.8], "RPBE": [-7.2, -3.8, -1.4], "range": [1.9, 1.6, 1.4], "range_without_RPBE": [1.9, 1.6, 1.4]}}, "backward": {"rev-vdW-DF2_zero_point_change_to_the_top_eV": -0.09, "rev-vdW-DF2_prefactor_over_the_top_at_300_°C_per_s": "1.1e+13", "log10_rate_constant_per_s": {"rev-vdW-DF2": [-7.8, -4.1, -1.5], "r²SCAN+rVV10": [-9.5, -5.5, -2.7], "optB88-vdW": [-5.7, -2.4, 0.0], "RPBE": [-2.8, 0.0, 2.0], "range": [6.7, 5.5, 4.7], "range_without_RPBE": [3.8, 3.1, 2.7]}}}, "in_rev-vdW-DF2": {"apart": {"OH*": "O to 1 Si", "H*": "H to 2 Ru", "O*": "O to 2 Si"}, "along_the_path": {"before": {"eV_against_the_top_on_the_structures_mesh": -1.51, "parting_O1–H2_Å": 0.97, "bonded": "O to 1 Si"}, "top": {"eV_against_the_top_on_the_structures_mesh": 0.0, "parting_O1–H2_Å": 1.54, "bonded": "O to 1 Ru and 1 Si; H to 1 Ru"}, "after": {"eV_against_the_top_on_the_structures_mesh": -0.23, "parting_O1–H2_Å": 2.28, "bonded": "O to 1 Ru and 1 Si; H to 1 Ru and 1 Si"}}, "at_the_top": {"bonds_to_the_slab_Å": {"O1–Si(s)": [1.64], "O1–Ru(s)": [2.24], "H2–Ru(s)": [1.72]}, "bader_charge_e": -1.12, "bader_charges_e": {"O1": -1.23, "H2": 0.11}, "work_function_eV": {"the_layer_alone": 5.61, "with_it": 5.79}, "wavenumbers_cm-1": "502i 309 477 597 740 1144", "to_the_nearest_spectators_Å": ["H2–O(l) 2.43", "H2–O(l) 2.73", "O1–O(l) 2.74"], "structure_Å": "O1 0.00 0.00 0.34; H2 -1.46 0.26 -0.08; Si(s) 0.10 1.25 -0.72; Ru(s) 0.74 -1.10 -1.46; Ru(s) -2.40 1.02 -1.30; O(l) -3.89 0.36 -0.07; O(l) -2.44 2.80 -0.31; O(l) 0.88 2.58 0.04"}}, "notes_on_the_results": {"doubts": ["OH*, with the layer, moves an atom of the slab by about 2.11 Å, so it doesn't simply lie on the face as that was cut.", "H*, with the layer, moves an atom of the slab by about 2.01 Å, so it doesn't simply lie on the face as that was cut.", "In rev-vdW-DF2 1 of 5 starts of H* didn't stay as they were. The lowest of those moved an atom of the surface by 2.4 Å, 0.47 eV above the given state.", "The top, with the layer, moves an atom of the slab by about 2.08 Å, so it doesn't simply lie on the face as that was cut."]}, "run_times": ["a search for a fragment's layers with the learned potential PET-MAD (84 atoms): 2,364 s on 16 vCPUs (AMD EPYC).", "anneals by molecular dynamics, and relaxations with a learned potential, and not DFT (77 atoms): 100 s on one shared H100.", "relaxations with a learned potential, and not DFT (77 atoms): 2 s on one shared H100.", "rev-vdW-DF2 relaxation of a slab in our DFT code, 5 runs (77 atoms): 63 to 96 s each on 16 vCPUs (AMD EPYC, Intel Xeon).", "rev-vdW-DF2 single point on a slab in our DFT code, with a search for lower electronic states, 5 runs (77 to 79 atoms): 15 to 269 s each on 16 vCPUs (AMD EPYC).", "a search for a fragment's poses with the learned potential PET-MAD (66 atoms): 79 s on 16 vCPUs (AMD EPYC).", "a search for a step's saddles with the learned potential PET-MAD, 2 runs (66 to 79 atoms): 695 to 1,076 s each on 16 vCPUs (AMD EPYC, Intel Xeon).", "a search for a fragment's poses among spectators with the learned potential PET-MAD (79 atoms): 500 s on 16 vCPUs (AMD EPYC).", "rev-vdW-DF2 search for a saddle and its ends in our DFT code, with the learned potential PET-MAD choosing the steps (79 atoms): 295 s on 16 vCPUs (AMD EPYC).", "r²SCAN+rVV10 single point on a slab in our DFT code, with a search for lower electronic states, 3 runs (77 to 79 atoms): 105 to 269 s each on 16 vCPUs (AMD EPYC, Intel Xeon).", "optB88-vdW single point on a slab in our DFT code, with a search for lower electronic states, 3 runs (77 to 79 atoms): 33 to 131 s each on 16 vCPUs (AMD EPYC, Intel Xeon).", "RPBE single point on a slab in our DFT code, with a search for lower electronic states, 3 runs (77 to 79 atoms): 32 to 82 s each on 16 vCPUs (AMD EPYC, Intel Xeon).", "rev-vdW-DF2 force constants of an adsorbate by finite differences in our DFT code (79 atoms): 188 s on 16 vCPUs (AMD EPYC)."]}